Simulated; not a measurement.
{"formula": "CuAuZn2", "space_group": "Pmmn", "property": "relaxed structure and formation energy", "method": {"name": "r²SCAN", "program": "our DFT code", "known_error": "On alloys and other crystals with few anions or none in our tests, it missed measured formation enthalpies by 0.05 eV per atom and volumes by 1.5% on average. Its competing phases and elements may have used any of our builds. Put on one zero, their energies agreed within 0.13 meV per atom in nine of ten, but about one magnetic run in fifty ended in another state."}, "notes": ["A learned potential took the relaxation's first steps, and DFT finished it. No distortion of lower symmetry was looked for, except any that an order of spins or orbitals brings, so the crystal may be unstable against one.", "The values with spin–orbit coupling rest on a further run, with no atom moved. All the others leave it out. In our tests on six compounds, our DFT code and VASP differed by 0.01 eV per atom on average in the coupling's effect on the formation energy.", "The hull is built from a list of measured and predicted phases of these elements, in the same method. Most of those were relaxed by a learned potential and then loosely by DFT, which in a few left the potential's cell as it was.", "In our tests the cohesive energies of 22 transition metals missed by 0.4 eV per atom on average, and a compound carries its elements' errors in proportion.", "The states at the Fermi level are averaged over about 0.1 eV.", "The formation energy is relative to fcc Cu, fcc Au and hcp Zn.", "The relaxed crystal is itself among the listed phases, one from the Materials Project."], "structure": {"origin_choice": 2, "cell": {"a": 4.404, "b": 5.594, "c": 4.577}, "sites": [["Cu", "2a", 0.25, 0.25, 0.192], ["Au", "2b", 0.25, 0.75, 0.1836], ["Zn", "4e", 0.25, 0.5007, 0.6869]], "relaxed_in": "r²SCAN", "before_relaxation": {"source": "a calculated one from the Alexandria database", "space_group": "Pmmn", "origin_choice": 2, "cell": {"a": 4.414, "b": 5.475, "c": 4.878}, "sites": [["Cu", "2a", 0.25, 0.25, 0.1852], ["Au", "2b", 0.25, 0.75, 0.1636], ["Zn", "4e", 0.25, 0.5035, 0.6701]]}}, "values": {"formation_energy_eV_per_atom": -0.166, "energy_above_hull_meV_per_atom": 6, "cohesive_energy_eV_per_atom": 2.73, "band_gap_eV": 0.0, "states_at_fermi_level_per_eV_per_atom": 0.26, "unenhanced_sommerfeld_coefficient_mJ_per_K2_per_mol_of_atoms": 0.61, "density_g_per_cm3": 11.52, "volume_Å3_per_atom": 14.1, "magnetic_order": "none", "formation_energy_with_spin_orbit_eV_per_atom": -0.177, "band_gap_with_spin_orbit_eV": 0.0, "states_at_fermi_level_with_spin_orbit_per_eV_per_atom": 0.26, "dimensions_of_bonding": 3, "is_polar": false, "nearest_neighbours_Å": {"Cu–Zn": 2.66, "Au–Zn": 2.67}, "neighbours": {"Cu": "8 Zn (6 at 2.66 and 2 at 2.70 Å) and 4 Au (2 at 2.79 and 2 at 2.80 Å) [anticuboctahedron]", "Au": "8 Zn (2 at 2.67, 4 at 2.68 and 2 at 2.69 Å) and 4 Cu (2 at 2.79 and 2 at 2.80 Å) [anticuboctahedron]", "Zn": "4 Cu (3 at 2.66 and 1 at 2.70 Å), 4 Au (1 at 2.67, 2 at 2.68 and 1 at 2.69 Å) and 4 Zn (3 at 2.79 and 1 at 2.81 Å) [anticuboctahedron]"}, "shortest_distances_of_other_pairs_Å": {"Au–Au": 3.94, "Cu–Cu": 3.97}, "lowest_mixture_of_other_formulas": [{"formula": "AuZn", "space_group": "P2_13", "share_of_atoms": 0.5, "formation_energy_eV_per_atom": -0.232, "structure_is_by_analogy": true}, {"formula": "Cu5Zn8", "space_group": "I-43m", "share_of_atoms": 0.342, "formation_energy_eV_per_atom": -0.126, "structure_is_from": "the Materials Project"}, {"formula": "Cu3Zn", "space_group": "I4/mmm", "share_of_atoms": 0.158, "formation_energy_eV_per_atom": -0.076, "structure_is_by_analogy": true}], "energy_above_that_mixture_meV_per_atom": 5}, "measured": ["Measured on Zn2CuAu (Fm-3m): volume 14.38 Å³/atom (diffraction)."], "notes_on_the_results": {"notes": ["The crystal lies 6 meV per atom above another structure of this formula, one from Alexandria in space group I-4m2. That structure has a formation energy of −0.172 eV per atom and 14.1 Å³ per atom, and is listed with 4 atoms in its primitive cell. On its own mesh of k-points, that structure's gap is zero in r²SCAN.", "The AuZn in the mixture lies 10 meV per atom below a measured form, which is in space group Pm-3m (COD 1510322).", "Another structure of this formula, a measured one (COD 1510118) in space group Fm-3m, lies 9 meV per atom above the crystal.", "No lower state came from starting with parallel spins."]}, "run_times": {"relaxation_and_ground_state": ["The learned potential PET-MAD, first guess at the structure, which DFT may not use (8 atoms): 9 s on 4 vCPUs (AMD EPYC).", "Our DFT code, r²SCAN single point, 5 runs (8 atoms): from 7 s (300 k-points, light settings) to 21 s (300 k-points, spin-polarised, light settings) on 4 vCPUs, summing to 73 s.", "Our DFT code, r²SCAN relaxation, 2 runs (8 atoms, 7 steps): 15 s (768 k-points) and 20 s (336 k-points) on 16 vCPUs (Intel Xeon).", "Our DFT code, r²SCAN single point with band energies (8 atoms, 360 k-points, bands at 320 k-points): 15 s on 16 vCPUs (Intel Xeon).", "Our DFT code, r²SCAN single point with density of states (8 atoms, 192 k-points, 1,536-point k-mesh for the density of states): 11 s on 16 vCPUs (Intel Xeon).", "Our DFT code, r²SCAN+SOC single point with density of states (8 atoms, 192 k-points, 1,536-point k-mesh for the density of states): 39 s on 16 vCPUs (Intel Xeon).", "Together these used 32 vCPU-minutes."]}}